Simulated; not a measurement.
{"formula": "YGe3", "space_group": "Cmcm", "property": "orbital make-up of the electronic states", "method": {"name": "r²SCAN, with Löwdin's projections of the states", "program": "our DFT code", "known_error": "In our tests on 61 crystals, our DFT code and VASP agreed within 0.05 eV on a centre and 1 point on a share nine times in ten, but another choice of orbitals often changes a share by 10 to 60% of itself, and typically moves a centre by 0.1 eV, or by 0.3 for an early metal's d and 0.7 for a metal's p."}, "notes": ["Our DFT code projects the states on free atoms' orbitals, made orthogonal by Löwdin's method, and our own script averages over energy, so counts and shares are approximate.", "A shell's centre is the mean energy of the middle 80% of its filled states, over all its element's atoms, and its marks are the means around their 10% and 90% points. Its count includes its share of the bonds, so a formally empty shell has one too.", "Energies are from the Fermi level, and states are counted down to −17 eV. A shell may have gaps between its marks, so its centre is a mean and needn't be a level. Weight in a distant band can pull a mark far out, and the centre too.", "Densities of states are of both spins, and are converged to about 5%, except beside narrow peaks and in dips. Those at the Fermi level are averaged over about 0.1 eV, so beside a steep edge they take in its tail.", "The rest of the states lies in shells that aren't named, such as most elements' outer s, or in no orbital, as between the atoms. Most metals' empty p shells aren't projected on, so their neighbours' counts and shares take in part of that weight.", "The d shell of Y is wide enough to take in part of the neighbours' states, so its weight in the filled states and at the Fermi level can be too high."], "values": {"filled_shells": {"Y 4d": {"electrons_per_atom": 2.2, "centre_eV": -2.65, "lower_mark_eV": -8.2, "upper_mark_eV": -0.5}, "Ge 4s": {"electrons_per_atom": 1.4, "centre_eV": -8.34, "lower_mark_eV": -11.3, "upper_mark_eV": -3.9}, "Ge 4p": {"electrons_per_atom": 2.7, "centre_eV": -3.03, "lower_mark_eV": -8.3, "upper_mark_eV": -0.8}}, "states_at_the_fermi_level_per_eV_per_atom": 0.3, "mean_states_per_eV_per_atom_in_ranges_from_the_fermi_level": {"−1.5 to 0 eV": 0.46, "−0.3 to 0 eV": 0.3, "0 to 0.3 eV": 0.29, "0 to 1.5 eV": 0.28}, "shares_at_the_fermi_level_percent": {"Ge 4p": 61, "Y 4d": 31, "Ge 4s": 6, "the rest": 3}, "states_at_the_fermi_level_per_eV_per_atom_of_its_element": {"Y 4d": 0.37, "Ge 4s": 0.023, "Ge 4p": 0.24}}, "structure": {"cell": {"a": 4.022, "b": 21.1, "c": 3.899}, "sites": [["Y", "4c", 0, 0.0839, 0.25], ["Ge", "4c", 0, 0.4623, 0.25], ["Ge", "4c", 0, 0.6905, 0.25], ["Ge", "4c", 0, 0.8075, 0.25]], "relaxed_in": "r²SCAN", "starting_structure": "a calculated one from the Materials Project"}, "ground_state": {"method": "r²SCAN", "program": "our DFT code", "energy_above_hull_meV_per_atom": 43, "magnetic_order": "none"}, "notes_on_the_results": {"notes": ["Within 1.5 eV of the Fermi level the density of states, per eV and atom and averaged over about 0.1 eV, is highest (0.63) at the lower end of that range. Within 1.5 eV of the Fermi level it is lowest (0.17) at +0.60 eV."]}, "run_times": {"this_property": ["Our DFT code, r²SCAN single point with density of states (8 atoms, 9×9×9 k-mesh, 17×17×17 k-mesh for the density of states): 53 s on 16 vCPUs (Intel Xeon)."]}}